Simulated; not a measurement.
{"formula": "K3Cu2RhF9", "space_group": "P-3m1", "property": "magnetic ground state among collinear orders", "method": {"name": "r²SCAN", "program": "dft", "known_error": "On oxides and halides that come out as metals without a U in our tests, it told rightly whether a magnet has a net moment or is an antiferromagnet in 25 of 44, and gave moments to 32 of 38 that have no magnetic order. Its competing phases and elements may have used any of our builds. Put on one zero, their energies agreed within 0.13 meV per atom in nine of ten, but about one magnetic run in fifty ended in another state."}, "notes": ["The moments are spins alone, and a site's is that within a sphere whose radius is about 0.4 of its atom's shortest bond.", "A label such as F1 counts that element's sites, in the structure's order.", "Without a U, r²SCAN can turn an insulating oxide or halide with moments into a metal.", "r²SCAN can give a metal moments that are too large, or that the real one lacks, and can choose the wrong order."], "caution": "Some of these results are doubtful; see the notes after them.", "values": {"magnetic_order": "ferromagnetic", "kind_of_order_is_decided_in_this_method": true, "net_moment_μB_per_formula_unit": 1.0, "magnetisation_T": 0.058, "site_moments_μB": {"Cu": 0.49, "Rh": -0.16, "F1": 0.05}, "spin_polarisation_at_fermi_level_percent": -100, "whole_band_gap_of_the_insulating_spin_eV": 1.74, "list_of_orders": [{"order": "parallel spins", "energy_meV_per_magnetic_atom": 0}, {"order": "spins opposed in 1/3 of the Cu–Cu pairs at 4.02 Å (no moment on Rh)", "energy_meV_per_magnetic_atom": 34}, {"order": "spins opposed in half of the Cu–Cu pairs at 4.02 Å (no moment on Rh)", "energy_meV_per_magnetic_atom": 43}, {"order": "spins opposed in all of the Cu–Cu pairs at 4.02 Å and all of the Cu–Rh pairs at 4.10 Å", "energy_meV_per_magnetic_atom": 89}]}, "structure": {"cell": {"a": 5.76, "c": 7.055}, "sites": [["K", "1a", 0, 0, 0], ["K", "2d", "1/3", "2/3", 0.3237], ["Cu", "2d", "1/3", "2/3", 0.8396], ["Rh", "1b", 0, 0, 0.5], ["F", "3e", 0.5, 0, 0], ["F", "6i", 0.1663, 0.8337, 0.6647]], "relaxed_in": "r²SCAN", "starting_structure": "a calculated one from the Alexandria database"}, "ground_state": {"method": "r²SCAN", "program": "dft", "energy_above_hull_meV_per_atom": 33}, "notes_on_the_results": {"notes": ["By their coarse meshes of k-points, the list's energies can be several meV off.", "The polarisation is averaged over about 0.1 eV, and is negative since it favours the minority spin.", "The pairs that F bridges at over 140° are Cu–F–Cu at 4.02 Å (180°), all parallel; and Cu–F–Rh at 4.10 Å (178°), all opposed.", "This is the lowest state found from ten collinear starts. The list's distances and energies, per Cu, are from rougher runs with fewer k-points, on the structure relaxed from parallel spins. With the two compared states relaxed and with the full k-points, the best other state lies 22 meV per Cu higher. The list leaves out further states, from +49 up.", "The best other state, which lay at +34 meV per Cu in the rougher runs, has relaxed into a structure that differs from the ground state's by a strain of up to 2.3% and shifts of up to 0.06 Å. A start with parallel spins that is relaxed from there reaches no clearly lower form.", "The Cu ions lie on a symmetry axis and, by a rough count from the net moment, may have their d level partly filled, and no run started from a Jahn–Teller distortion that alternates from ion to ion. So r²SCAN could have missed a gap that needs such a distortion, or an order of the orbitals or charges.", "It is a half-metal, with its gap in the majority spin."]}}